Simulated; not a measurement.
{"series": "Knocking Al, kicked with any ligands of its own, off a rearranged form of amorphous Al₂O₃ with OH, along the normal, after a modification (OH replaced by Br)", "what_changes": "the coverage, and with it the site", "about": "These values are gathered from the members' own records, and the series may have further members that aren't given here. A pair of members is compared in the methods that have both. The methods disagree on it if two put it in opposite orders, each by more than any stated margin, and it's otherwise too close to tell if one is within that margin. Signs are counted likewise. A percentage is null where the mean size is within the margin. Agreement between methods doesn't show that they're right.", "quantities": [{"quantity": "the least kick that takes it off, in eV", "methods_and_checks": ["Molecular dynamics in r²SCAN in VASP, on few k-points, with each threshold found to within 3%. Where surfaces are compared, each has one site, chosen for its few bonds to the host, and beside a foreign atom if any is. It needn't be the easiest site. A group's atoms all get the same velocity, and the threshold for a recoil of just one of them could be quite different. A sample was searched again in other functionals. Three thresholds in r²SCAN were checked against electron-beam damage. A threshold's largest part is the energy to free an atom, which was checked by 24 elements' cohesive energies, without zero-point or spin–orbit terms. In r²SCAN those are a mean of 0.36 eV (6%) off, and the differences between elements 0.51 eV (25%), of which 94% have the right sign. The three thresholds meet the marks that were set beforehand, and those differences miss theirs, of 20%. Neither check has a surface of this sort, so it's unchecked."], "members": [{"member": "none: Al(OH) from atom 80, with 3 bonds to O", "note": "Al(OH)₂ leaves. Its own record lists doubts.", "r²SCAN": 16.7}, {"member": "1 in the cell, or 0.9 per nm²: AlBr from atom 84, with 3 bonds to O", "note": "Al leaves. A weaker kick tears the group apart, so this doesn't show how strongly its leading atom is held. Its own record lists doubts.", "r²SCAN": 55.5}, {"member": "2 in the cell, or 1.8 per nm²: AlBr from atom 83, with 4 bonds to O", "note": "Al leaves. A weaker kick tears the group apart, so this doesn't show how strongly its leading atom is held. Its own record lists doubts.", "r²SCAN": 43.2}, {"member": "6 in the cell, or 5.4 per nm²: AlBr₂ from atom 90, with 2 bonds to O", "note": "A weaker kick tears the group apart, so this doesn't show how strongly its leading atom is held. Its own record lists doubts.", "r²SCAN": 41.5}]}, {"quantity": "the frozen removal energy, in eV", "methods_and_checks": ["In VASP, on few k-points. The energy to take the kicked atoms far away with every atom frozen, theirs and the slab's, as single points on the r²SCAN structure. The slab and the free atoms are each neutral, and each the lowest that a few starting spins led to. The other methods start from r²SCAN's electronic states, and only rVV10 has long-range dispersion. Nothing relaxes, so it's more than a desorption energy. It can't be measured."], "members": [{"member": "none: Al(OH) from atom 80, with 3 bonds to O", "note": "Its own record lists doubts.", "r²SCAN": 12.03, "r²SCAN+rVV10": 12.23, "PBEsol": 11.48, "RPBE": 10.05, "HSE06": 12.07}, {"member": "1 in the cell, or 0.9 per nm²: AlBr from atom 84, with 3 bonds to O", "note": "Its own record lists doubts.", "r²SCAN": 11.55, "r²SCAN+rVV10": 11.84, "PBEsol": 11.14, "RPBE": 9.7, "HSE06": 11.5}, {"member": "2 in the cell, or 1.8 per nm²: AlBr from atom 83, with 4 bonds to O", "note": "Its own record lists doubts.", "r²SCAN": 11.51, "r²SCAN+rVV10": 11.75, "PBEsol": 11.06, "RPBE": 9.8, "HSE06": 11.44}, {"member": "6 in the cell, or 5.4 per nm²: AlBr₂ from atom 90, with 2 bonds to O", "note": "Its own record lists doubts.", "r²SCAN": 7.88, "r²SCAN+rVV10": 8.3, "PBEsol": 7.55, "RPBE": 6.26, "HSE06": 7.81}], "agreement": {"margin": 0.1, "all methods": {"on_each_member's_sign": {"agree": 4, "disagree": 0}, "on_each_pair's_order": {"agree": 5, "disagree": 0, "too_close_to_tell": 1}}, "r²SCAN+rVV10 against r²SCAN": {"on_each_member's_sign": {"agree": 4, "disagree": 0}, "on_each_pair's_order": {"agree": 5, "disagree": 0, "too_close_to_tell": 1}, "mean_difference": 0.288, "mean_absolute_difference_as_percent_of_the_mean_size": 2.7, "mean_absolute_difference_in_changes_between_members_as_percent_of_their_mean_size": 5.7}, "PBEsol against r²SCAN": {"on_each_member's_sign": {"agree": 4, "disagree": 0}, "on_each_pair's_order": {"agree": 5, "disagree": 0, "too_close_to_tell": 1}, "mean_difference": -0.435, "mean_absolute_difference_as_percent_of_the_mean_size": 4.0, "mean_absolute_difference_in_changes_between_members_as_percent_of_their_mean_size": 5.6}, "RPBE against r²SCAN": {"on_each_member's_sign": {"agree": 4, "disagree": 0}, "on_each_pair's_order": {"agree": 5, "disagree": 0, "too_close_to_tell": 1}, "mean_difference": -1.79, "mean_absolute_difference_as_percent_of_the_mean_size": 16.7, "mean_absolute_difference_in_changes_between_members_as_percent_of_their_mean_size": 9.8}, "HSE06 against r²SCAN": {"on_each_member's_sign": {"agree": 4, "disagree": 0}, "on_each_pair's_order": {"agree": 5, "disagree": 0, "too_close_to_tell": 1}, "mean_difference": -0.0375, "mean_absolute_difference_as_percent_of_the_mean_size": 0.5, "mean_absolute_difference_in_changes_between_members_as_percent_of_their_mean_size": 2.8}}}]}